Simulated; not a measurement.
{"formula": "Tl2ScF5", "space_group": "C2/c", "property": "band gap", "method": {"name": "HSE06, without phonons or spin–orbit coupling, but for the values that name the coupling", "program": "dft", "known_error": "In our tests on ten halides of Tl or Pb, HSE06 without spin–orbit coupling missed the measured gap by 0.3 eV on average, either way."}, "notes": ["HSE06's band edges were sought on its k-mesh, at points where the ground state's bands lie at or near their edges, and where its own levels pointed to a narrower gap. So a place that symmetry doesn't fix is usually taken from those bands, and is only rough.", "The change that spin–orbit coupling makes to the gap is from HSE06 made self-consistent with it.", "In our tests on five halides of Tl or Pb, HSE06's gap with the coupling was 0.4 to 1.0 eV narrower than the measured one.", "Coordinates of k are in the reciprocal axes of the conventional cell."], "values": {"band_gap_eV": 5.03, "gap_type": "indirect", "valence_top_at": "Γ", "conduction_bottom_at": "near k = (1, 0.33, 0)", "least_direct_gap_eV": 5.18, "least_direct_gap_at": "near k = (1, 0.33, 0)", "band_gap_with_spin_orbit_eV": 4.86, "least_direct_gap_with_spin_orbit_eV": 5.02}, "structure": {"cell": {"a": 13.694, "b": 6.258, "c": 7.9, "beta": 122.46}, "sites": [["Tl", "8f", 0.1633, 0.4931, 0.4847], ["Sc", "4a", 0, 0, 0], ["F", "4e", 0, 0.898, 0.25], ["F", "8f", 0.0508, 0.2912, 0.1198], ["F", "8f", 0.1639, 0.1016, 0.6255]], "relaxed_in": "r²SCAN", "starting_structure": "a calculated one from the Alexandria database"}, "ground_state": {"method": "r²SCAN", "program": "dft", "energy_above_hull_meV_per_atom": 0, "band_gap_eV": 4.4, "band_gap_with_spin_orbit_eV": 4.22, "magnetic_order": "none"}, "run_times": {"this_property": ["HSE06 single point with band energies, 2 runs (16 atoms): 12 s (3×3×3 k-mesh, bands at 7 k-points) and 16 s (16 k-points, bands at 2 k-points) on 16 vCPUs.", "HSE06+SOC single point with band energies (16 atoms, 16 k-points, bands at 2 k-points): 57 s on 16 vCPUs (AMD EPYC).", "Together these used 23 vCPU-minutes."]}}